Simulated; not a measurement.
{"material": "amorphous Al₇₁Si₂₉ oxynitride with 43% N", "family": "silicate glasses and oxynitrides", "design": {"base": "Al", "second": "Si", "second_percent": 29, "third": null, "third_percent": 0, "fourth": null, "fourth_percent": 0, "nitrogen": 43}, "nominal_atomic_percent": {"Al": 30.16, "N": 24.73, "O": 32.78, "Si": 12.32}, "method": "One cell of this glass, which learned potentials quenched from the melt and DFT then relaxed. One cell's values scatter about the glass's. Springs kept the hot anions from pairing. So fast a quench leaves more disorder than a real glass has, and the composition may really crystallise or unmix. VASP then calculated the cells in r²SCAN+rVV10 at one k-point, without spin. A cell counts as relaxed if no force is over 0.15 eV/Å. A learned potential proposes how the ions follow a strain or a field, and directions in which it slides are pinned. That can leave one cell's modulus a fifth too high. The moduli are Voigt's averages, an upper bound. Neighbours are counted within 1.32 times the cation's usual distance to its three nearest anions, and their means are over the cations. The mean bond length averages each kind of bond's median. The formation energy is from the elements' crystals and molecules, whose runs had their own cutoff and k-meshes, with no correction. The electrons' responses are plain r²SCAN's. The spectrum is of independent electrons on a finer mesh, with the empty bands raised by HSE06's shift. Tauc's line is fitted where α is 30,000 to 200,000 per cm, and no gap is given where it ends well below the cells' lowest transitions. The index is at 633 nm, from ε∞ in a finite field, with that spectrum's dispersion.", "check_against_measurements": {"summary": "Against measurements on dense films and bulk glasses of oxides and oxynitrides, this method's mean error, and its root-mean-square error in a change, were: density 1% low and 5% (45 cases); Young's modulus 18% low and 21% (29 cases); index 1% high and 3% (34 cases); dielectric constant κ 3% low and 37% (76 cases); Tauc gap 13% low and 23% (31 cases, and 1 with no value). Over amorphous materials of all sorts, they were 1% high and 2% for 50 bond lengths, and 1% high and 13% for 53 coordination numbers. No formation energy or thermal conductivity was compared.", "properties": {"density": {"bar": "met", "least_change_taken_as_resolved": "12%"}, "Young's modulus": {"bar": "missed, with an error in a change of 21% (23% among films), against a bar of 11% and 64% for predicting no change", "least_change_taken_as_resolved": "26%"}, "refractive index": {"bar": "missed, with an error in a change of 4.1% among films, against a bar of 3.5% and 19% for predicting no change", "least_change_taken_as_resolved": "7%"}, "dielectric constant κ": {"bar": "missed, with an error in a change of 37% (45% among films), against a bar of 15% and 90% for predicting no change", "least_change_taken_as_resolved": "57%"}, "Tauc gap": {"bar": "missed, with an error in a change of 23%, against a bar of 9% and 39% for predicting no change", "least_change_taken_as_resolved": "26%"}, "mean bond length": {"bar": "missed, with an error in a change of 2.7% among films, against a bar of 2% and 22% for predicting no change", "least_change_taken_as_resolved": "4%"}, "mean coordination number": {"bar": "missed, with an error in a change of 13% (15% among films), against a bar of 10% and 69% for predicting no change", "least_change_taken_as_resolved": "17%"}}}, "atoms_in_the_cell": {"Al": 29, "N": 25, "O": 32, "Si": 13}, "density_g_per_cm3": 3.048, "youngs_modulus_gpa": 179.34, "mean_coordination": 4.167, "mean_bond_length_angstrom": 1.796, "formation_energy_ev_per_atom": -2.242, "static_dielectric_constant": 9.263, "refractive_index": 1.84, "tauc_gap_ev": 4.685, "bulk_modulus_gpa": 122.233, "shear_modulus_gpa": 71.424, "electronic_dielectric_constant": 3.309, "hse06_gap_between_levels_at_gamma_ev": 4.018, "failures": [], "structure_from_the_learned_potential": {"cubic_cell_side_angstrom": 10.325, "positions_angstrom": {"Al": [[3.465, 0.031, 9.117], [7.009, 6.958, 6.18], [1.899, 3.379, 0.816], [1.128, 0.003, 4.528], [6.933, 4.658, 3.304], [9.812, 8.256, 1.005], [0.796, 4.664, 8.168], [1.781, 4.412, 3.647], [4.406, 5.83, 4.807], [1.527, 6.216, 0.724], [6.613, 6.48, 0.905], [4.005, 0.681, 5.996], [3.873, 8.853, 4.388], [7.427, 8.845, 8.038], [0.314, 2.73, 5.788], [9.342, 8.498, 5.75], [9.227, 3.17, 3.557], [1.202, 7.279, 3.814], [5.328, 2.149, 8.38], [2.461, 6.738, 6.349], [3.808, 5.221, 1.947], [9.24, 3.551, 0.002], [7.005, 1.542, 2.902], [10.307, 7.485, 8.28], [4.015, 8.411, 0.887], [7.278, 3.719, 6.27], [3.691, 4.694, 9.415], [1.208, 9.518, 9.969], [7.033, 8.826, 2.051]], "N": [[2.781, 9.736, 0.495], [6.928, 2.396, 7.507], [2.934, 7.24, 4.534], [1.7, 0.151, 8.51], [7.109, 0.238, 1.604], [9.343, 4.532, 8.707], [3.672, 4.481, 3.744], [5.306, 1.569, 10.172], [5.223, 2.255, 2.8], [1.543, 3.527, 6.874], [1.837, 4.818, 1.94], [1.303, 0.366, 2.76], [4.316, 4.056, 0.637], [1.842, 4.677, 9.669], [8.863, 6.767, 5.815], [8.701, 5.317, 3.481], [8.203, 7.415, 1.453], [7.351, 0.018, 9.016], [0.635, 7.746, 9.946], [2.947, 1.918, 1.364], [0.395, 0.923, 5.863], [6.068, 4.086, 4.859], [9.048, 3.748, 5.501], [7.695, 9.143, 6.248], [0.372, 7.116, 2.194]], "O": [[3.52, 5.229, 6.307], [10.087, 10.055, 0.758], [7.139, 5.324, 7.186], [5.721, 8.017, 1.137], [7.0, 5.552, 9.832], [3.916, 2.505, 5.566], [4.315, 0.813, 7.706], [4.326, 6.205, 8.916], [8.02, 2.182, 10.019], [9.249, 1.432, 2.926], [3.257, 6.831, 1.179], [7.058, 8.846, 3.756], [5.164, 9.834, 5.283], [4.112, 3.469, 8.069], [0.774, 5.671, 4.661], [3.855, 9.525, 2.691], [10.18, 9.012, 7.321], [2.784, 10.109, 5.131], [5.865, 5.603, 2.264], [3.45, 7.936, 7.12], [8.504, 7.274, 8.493], [0.228, 2.419, 0.841], [4.428, 8.809, 9.332], [6.09, 7.727, 7.694], [1.052, 6.364, 7.394], [7.116, 1.054, 4.593], [7.681, 3.189, 2.639], [9.602, 1.312, 8.108], [0.698, 3.091, 4.013], [5.681, 6.933, 5.073], [0.382, 8.675, 4.618], [9.37, 4.937, 1.049]], "Si": [[0.031, 1.025, 1.838], [6.823, 9.85, 4.989], [4.551, 7.61, 8.237], [8.016, 5.594, 8.586], [9.251, 6.144, 2.114], [2.775, 0.32, 1.928], [6.852, 0.843, 0.109], [4.789, 3.22, 4.124], [9.422, 5.425, 5.027], [4.536, 2.477, 1.182], [8.037, 1.5, 8.405], [3.178, 3.645, 6.698], [0.434, 0.323, 7.429]]}}, "structure_relaxed_by_dft": {"cubic_cell_side_angstrom": 10.307, "positions_angstrom": {"Al": [[3.46, 0.03, 9.103], [6.997, 6.98, 6.171], [1.888, 3.381, 0.82], [1.131, 10.298, 4.516], [6.914, 4.656, 3.296], [9.795, 8.237, 0.998], [0.798, 4.65, 8.151], [1.774, 4.402, 3.645], [4.448, 5.766, 4.81], [1.528, 6.216, 0.724], [6.58, 6.471, 0.899], [3.998, 0.66, 5.99], [3.884, 8.806, 4.387], [7.431, 8.828, 8.041], [0.297, 2.717, 5.77], [9.332, 8.49, 5.737], [9.206, 3.182, 3.539], [1.209, 7.257, 3.801], [5.315, 2.146, 8.369], [2.462, 6.724, 6.321], [3.791, 5.217, 1.955], [9.217, 3.547, 10.301], [7.017, 1.531, 2.902], [10.298, 7.467, 8.262], [4.003, 8.414, 0.901], [7.257, 3.725, 6.262], [3.693, 4.689, 9.404], [1.202, 9.508, 9.939], [7.028, 8.81, 2.045]], "N": [[2.77, 9.734, 0.489], [6.91, 2.398, 7.49], [2.936, 7.201, 4.51], [1.704, 0.156, 8.481], [7.12, 0.239, 1.6], [9.325, 4.519, 8.678], [3.655, 4.448, 3.743], [5.292, 1.56, 10.159], [5.223, 2.232, 2.801], [1.531, 3.496, 6.866], [1.838, 4.822, 1.94], [1.291, 0.373, 2.753], [4.346, 4.064, 0.64], [1.846, 4.669, 9.653], [8.84, 6.758, 5.803], [8.688, 5.296, 3.471], [8.184, 7.394, 1.441], [7.356, 0.026, 9.004], [0.644, 7.734, 9.928], [2.946, 1.931, 1.375], [0.37, 0.909, 5.837], [6.025, 4.115, 4.857], [9.019, 3.742, 5.492], [7.68, 9.118, 6.245], [0.366, 7.104, 2.186]], "O": [[3.508, 5.207, 6.297], [10.067, 10.036, 0.75], [7.116, 5.331, 7.169], [5.712, 8.017, 1.131], [6.985, 5.533, 9.819], [3.912, 2.484, 5.566], [4.312, 0.805, 7.696], [4.325, 6.194, 8.899], [8.002, 2.195, 10.001], [9.209, 1.432, 2.925], [3.256, 6.828, 1.182], [7.079, 8.835, 3.749], [5.163, 9.81, 5.276], [4.102, 3.46, 8.062], [0.767, 5.66, 4.65], [3.843, 9.495, 2.684], [10.156, 8.998, 7.314], [2.786, 10.078, 5.113], [5.843, 5.607, 2.274], [3.447, 7.926, 7.098], [8.493, 7.261, 8.481], [0.218, 2.417, 0.84], [4.419, 8.798, 9.322], [6.088, 7.721, 7.691], [1.053, 6.347, 7.374], [7.108, 1.059, 4.599], [7.653, 3.189, 2.632], [9.593, 1.328, 8.091], [0.684, 3.086, 3.997], [5.647, 6.957, 5.081], [0.388, 8.646, 4.609], [9.356, 4.921, 1.042]], "Si": [[0.016, 1.025, 1.837], [6.82, 9.831, 4.99], [4.545, 7.603, 8.224], [7.999, 5.584, 8.57], [9.235, 6.13, 2.104], [2.764, 0.326, 1.924], [6.838, 0.84, 0.111], [4.772, 3.196, 4.115], [9.401, 5.418, 5.02], [4.539, 2.482, 1.184], [8.026, 1.509, 8.385], [3.166, 3.627, 6.694], [0.433, 0.326, 7.407]]}}, "run_times": ["melt and quench on the learned potential PET-MAD-S 1.6 (with VASP's single points, to correct its pressure), 6 runs (99 to 101 atoms): 7,157 to 7,454 s each on 4 vCPUs (AMD EPYC).", "r²SCAN+rVV10 relaxation in VASP, 6 runs (99 to 101 atoms): 201 to 348 s each on 16 vCPUs (AMD EPYC).", "r²SCAN response to a field in VASP, 4 runs (99 to 101 atoms): 656 to 964 s each on 16 vCPUs (AMD EPYC).", "r²SCAN+rVV10 force constants in VASP, 4 runs (99 to 101 atoms): 469 to 556 s each on 16 vCPUs (AMD EPYC, Intel Xeon).", "r²SCAN+rVV10 elastic constants in VASP, 6 runs (99 to 101 atoms): 706 to 1,037 s each on 16 vCPUs (AMD EPYC, Intel Xeon).", "HSE06 levels in VASP, 4 runs (99 to 101 atoms): 110 to 158 s each on 16 vCPUs (AMD EPYC).", "r²SCAN optical spectrum in VASP, 4 runs (99 to 101 atoms): 228 to 405 s each on 16 vCPUs (AMD EPYC, Intel Xeon)."]}